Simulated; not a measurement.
{"material": "amorphous SiO₂/largely crystalline HfO₂ with an oxide layer of 75% Ta and 25% Ba", "family": "dipole layers between amorphous silica and largely crystalline hafnia", "design": {"dopant": "Ta", "codopant": "Ba", "share": 25}, "added_cations_1e14_per_cm2": {"Ba": 1.81, "Ta": 5.44}, "method": "Learned potentials made this structure. NEP89 quenched the two films, and PET-MAD relaxed them, and then, with every mass set to 25 u, melted the middle of the stack at 5000 K, held it at 3200 K for 4.5 ps, cooled it to 1400 K in 9 ps and then to 100 K, and relaxed it. r²SCAN at 500 eV (PAW, Γ point, dipole correction) then relaxed it for up to 12 steps, towards 0.12 eV/Å. Atoms tagged 0 stayed where the potentials put them, and those tagged 2 moved as one body. The undoped stacks' and crystalline oxides' values were calculated beforehand in the DFT code, with the same PAW files. A threshold shift is the vacuum step of a blank, which is the same stack with a layer of HfO₂, less this stack's.", "check_against_measurements": "This method missed its check: for six elements, differences between mean shifts were 0.32 V off, where 0.25 was allowed and predicting no change gives 0.44. That supports a large change's direction, and not its size. The other quantities are unchecked. No measured shift was compared for Ba.", "limits": "There is no silicon channel, gate metal or fixed charge, and the layer was put at the interface by hand. The potentials have no explicit long-range electrostatics. PET-MAD's energies favour large dipoles more than r²SCAN's do, so it probably exaggerates differences between layers. The slab's free faces can set its gap. The melt's height is fixed by an assumed volume for each oxide, which the added thickness mostly repeats.", "note": "This is one small glass. Its step scatters from glass to glass by 0.6 to 1.2 V, depending on the layer, so only the mean of many is a prediction. A state's shares are as the DFT code divides it among the atoms, and another division would give other shares.", "zero_of_the_shifts": "The blank only adds HfO₂ to HfO₂, which should shift nothing, yet its vacuum step lies 0.26 ± 0.05 V from that of the stack with no layer, for an unknown cause. So the zero of these shifts is unsure by about that much, and those from the blank were mostly more negative than the measured ones.", "threshold_shift_of_all_cells_V": {"mean": -0.51, "standard_error": 0.082, "cells": 127, "mean_from_the_stack_with_no_layer": -0.246}, "r2SCAN": {"vacuum_step_hafnia_less_silica_eV": -0.839, "slab_gap_eV": 3.812, "highest_filled_state_shares": {"O": 0.94, "Si": 0.03, "Hf": 0.01, "Ta": 0.0, "Ba": 0.02}, "lowest_empty_state_shares": {"O": 0.35, "Si": 0.01, "Hf": 0.05, "Ta": 0.59, "Ba": 0.0}, "threshold_shift_V": -0.512, "largest_force_left_eV_per_angstrom": 1.66, "dopants": {"Ba": {"effective_coordination_number": 5.19, "oxygen_bond_angstrom": 2.734, "share_of_its_oxygens_on_Si": 0.42, "share_of_its_oxygens_on_Hf": 0.42}, "Ta": {"effective_coordination_number": 5.08, "oxygen_bond_angstrom": 1.964, "share_of_its_oxygens_on_Si": 0.21, "share_of_its_oxygens_on_Hf": 0.64}}, "Si_O_Si_bridges": 44, "oxygens_on_one_Si": 8, "O_O_bonds": 0}, "structure_from_the_learned_potentials": {"cell_angstrom": [10.5, 10.5, 29.0], "elements": "O O O O Si O O Si O Si O Si O O O O O Si Si O O Si Si Si O Si O O O Si O O O Si Si O O O Si O Si O O Si O Si O O Si O O O O O Si O O O O O O Si O Si Si O O O Si O O Si O O Hf O O O O O Hf O Hf Hf O O O Hf Hf O Hf Hf O O Hf Hf O O O O O O O O O Hf O O Hf Hf O O O O O O O Hf O O O Hf Hf Hf O Hf Hf O O O Hf O O O Hf O O O Hf O Hf O Hf O O Ta Ta O Ba Ta O O O Ta O O O O O Ba O O O Ta O O O Ta O", "tags": "1110101011001110101010100111111101010000011100000000000110011100111100011122121222121121222221111111221212212122121121211121112222122112211121221111111111111111111111111", "positions_angstrom": [[2.011, 5.685, 11.338], [7.621, 8.245, 9.519], [4.781, 0.48, 12.308], [5.884, 2.443, 5.317], [7.552, 10.169, 15.584], [0.564, 1.267, 5.232], [5.651, 0.735, 9.753], [8.22, 1.629, 8.117], [8.63, 5.954, 9.195], [3.588, 3.278, 10.299], [4.979, 0.571, 7.082], [3.121, 4.092, 7.5], [6.517, 8.954, 11.938], [0.641, 9.142, 9.649], [10.004, 6.229, 11.336], [8.508, 2.124, 5.077], [0.015, 0.004, 11.905], [9.2, 8.319, 5.694], [1.5, 8.048, 8.811], [8.0, 7.351, 5.088], [7.014, 1.101, 12.027], [5.835, 0.018, 8.335], [6.65, 7.813, 10.788], [1.862, 1.843, 8.594], [3.276, 1.653, 5.448], [4.442, 7.84, 8.866], [8.68, 2.128, 9.607], [3.394, 4.497, 9.156], [0.191, 4.106, 9.955], [0.719, 5.596, 10.395], [8.376, 4.134, 11.133], [0.969, 6.546, 9.105], [7.012, 6.582, 7.365], [8.54, 5.69, 10.81], [3.934, 6.487, 5.987], [2.992, 8.26, 9.407], [9.583, 1.3, 7.314], [5.411, 6.386, 5.292], [4.66, 1.943, 6.267], [0.157, 7.94, 5.045], [6.974, 6.236, 5.764], [2.275, 0.398, 11.285], [3.21, 1.953, 9.44], [9.548, 3.079, 10.654], [1.915, 0.639, 7.503], [9.534, 1.0, 5.71], [1.792, 3.168, 7.632], [2.84, 7.321, 5.128], [8.152, 7.243, 8.325], [7.395, 0.229, 7.929], [2.162, 9.77, 5.242], [4.149, 7.168, 7.428], [7.429, 4.682, 5.446], [3.195, 5.057, 6.212], [1.643, 8.293, 5.624], [7.363, 1.117, 16.316], [5.262, 7.234, 10.142], [9.048, 9.944, 5.443], [7.467, 2.858, 7.359], [7.409, 6.584, 11.531], [5.078, 2.953, 10.918], [6.24, 10.33, 12.793], [4.41, 3.12, 7.356], [1.981, 0.748, 5.857], [5.604, 1.445, 11.199], [0.674, 1.328, 9.583], [5.406, 9.017, 8.407], [3.818, 2.463, 16.489], [7.337, 3.072, 5.751], [9.196, 7.953, 7.297], [1.437, 8.235, 7.222], [0.858, 10.471, 10.536], [2.06, 8.564, 18.508], [0.277, 3.406, 20.124], [2.122, 0.537, 23.527], [0.369, 6.935, 23.951], [7.216, 6.002, 19.521], [2.125, 9.784, 21.943], [4.895, 5.545, 17.934], [5.623, 9.791, 21.939], [9.121, 0.538, 23.525], [5.622, 7.264, 22.14], [9.127, 10.095, 19.868], [5.622, 0.541, 23.524], [7.283, 9.078, 16.801], [0.515, 7.588, 16.649], [5.622, 2.014, 22.134], [7.371, 1.851, 18.138], [7.373, 8.378, 22.423], [7.373, 4.495, 23.896], [5.622, 5.79, 23.528], [0.374, 3.123, 22.425], [3.873, 4.494, 23.9], [7.376, 3.512, 20.286], [5.069, 4.181, 16.511], [0.498, 1.985, 18.569], [5.387, 0.643, 18.156], [3.819, 5.903, 20.116], [9.234, 6.183, 18.055], [6.257, 10.122, 14.41], [0.372, 4.493, 23.896], [9.123, 7.259, 22.13], [2.188, 3.392, 18.279], [7.375, 6.938, 23.95], [6.946, 4.04, 15.881], [7.373, 3.127, 22.422], [2.122, 7.256, 22.137], [0.307, 5.956, 19.948], [3.871, 8.376, 22.427], [8.973, 4.766, 19.724], [7.372, 9.745, 23.898], [0.371, 9.743, 23.894], [3.35, 4.83, 15.681], [2.122, 2.006, 22.136], [0.449, 0.634, 20.122], [3.918, 0.63, 20.222], [3.87, 6.936, 23.955], [5.604, 4.74, 19.795], [9.123, 2.009, 22.136], [0.803, 4.704, 16.276], [3.88, 3.365, 20.253], [2.088, 4.771, 19.804], [3.872, 3.127, 22.425], [3.806, 7.302, 18.554], [9.154, 5.725, 14.934], [2.174, 9.996, 19.91], [2.122, 5.787, 23.529], [5.622, 4.542, 21.941], [3.871, 1.686, 23.951], [3.873, 9.744, 23.9], [3.898, 1.982, 18.698], [7.371, 1.688, 23.949], [9.12, 9.787, 21.94], [0.355, 8.612, 20.287], [5.624, 9.913, 19.814], [9.123, 4.536, 21.939], [0.372, 1.684, 23.954], [7.311, 0.673, 19.841], [2.025, 6.443, 15.993], [3.875, 8.623, 20.271], [9.122, 5.789, 23.523], [7.448, 8.678, 20.196], [0.373, 8.372, 22.422], [2.124, 4.535, 21.944], [9.258, 8.633, 18.416], [7.502, 7.703, 18.153], [0.4, 7.432, 18.583], [1.861, 3.236, 14.01], [3.676, 10.211, 15.738], [1.921, 3.27, 15.973], [10.298, 2.532, 11.986], [1.803, 6.385, 14.006], [4.28, 5.066, 13.047], [2.56, 4.888, 13.0], [5.647, 8.23, 18.522], [2.595, 3.197, 11.626], [2.038, 6.114, 18.203], [8.828, 9.819, 14.75], [0.74, 1.977, 16.516], [10.036, 8.082, 13.634], [5.685, 3.213, 18.289], [1.803, 0.587, 14.081], [2.24, 0.81, 18.313], [1.4, 1.509, 12.588], [9.244, 1.012, 18.341], [7.137, 6.482, 16.743], [8.773, 3.623, 17.976], [8.444, 5.12, 16.428], [3.525, 7.662, 16.513]]}, "structure_after_r2SCAN": {"cell_angstrom": [10.5, 10.5, 29.0], "elements": "O O O O Si O O Si O Si O Si O O O O O Si Si O O Si Si Si O Si O O O Si O O O Si Si O O O Si O Si O O Si O Si O O Si O O O O O Si O O O O O O Si O Si Si O O O Si O O Si O O Hf O O O O O Hf O Hf Hf O O O Hf Hf O Hf Hf O O Hf Hf O O O O O O O O O Hf O O Hf Hf O O O O O O O Hf O O O Hf Hf Hf O Hf Hf O O O Hf O O O Hf O O O Hf O Hf O Hf O O Ta Ta O Ba Ta O O O Ta O O O O O Ba O O O Ta O O O Ta O", "tags": "1110101011001110101010100111111101010000011100000000000110011100111100011122121222121121222221111111221212212122121121211121112222122112211121221111111111111111111111111", "positions_angstrom": [[2.062, 5.571, 11.328], [7.567, 8.286, 9.437], [4.599, 0.584, 11.908], [5.884, 2.443, 5.317], [6.93, 10.451, 15.324], [0.564, 1.267, 5.232], [5.714, 1.046, 9.559], [8.22, 1.629, 8.117], [8.634, 5.998, 9.218], [3.481, 3.364, 10.329], [4.979, 0.571, 7.082], [3.121, 4.092, 7.5], [6.39, 9.048, 11.726], [0.546, 9.103, 9.579], [10.012, 6.216, 11.352], [8.508, 2.124, 5.077], [-0.242, 0.032, 11.737], [9.2, 8.319, 5.694], [1.442, 7.998, 8.806], [8.0, 7.351, 5.088], [6.86, 1.221, 11.94], [5.835, 0.018, 8.335], [6.59, 7.835, 10.679], [1.862, 1.843, 8.594], [3.276, 1.653, 5.448], [4.368, 7.802, 8.891], [8.619, 2.148, 9.594], [3.323, 4.539, 9.136], [0.124, 4.097, 9.981], [0.723, 5.566, 10.428], [8.244, 4.207, 11.087], [0.935, 6.493, 9.111], [7.012, 6.582, 7.365], [8.534, 5.754, 10.832], [3.934, 6.487, 5.987], [2.918, 8.17, 9.449], [9.583, 1.3, 7.314], [5.411, 6.386, 5.292], [4.66, 1.943, 6.267], [0.157, 7.94, 5.045], [6.974, 6.236, 5.764], [2.09, 0.311, 11.292], [3.162, 2.0, 9.503], [9.402, 3.14, 10.626], [1.915, 0.639, 7.503], [9.534, 1.0, 5.71], [1.792, 3.168, 7.632], [2.84, 7.321, 5.128], [8.152, 7.243, 8.325], [7.395, 0.229, 7.929], [2.162, 9.77, 5.242], [4.149, 7.168, 7.428], [7.429, 4.682, 5.446], [3.195, 5.057, 6.212], [1.643, 8.293, 5.624], [6.478, 1.42, 15.862], [5.253, 7.112, 10.077], [9.048, 9.944, 5.443], [7.467, 2.858, 7.359], [7.434, 6.726, 11.511], [5.009, 3.167, 10.886], [5.984, 10.426, 12.508], [4.41, 3.12, 7.356], [1.981, 0.748, 5.857], [5.536, 1.645, 11.025], [0.639, 1.33, 9.543], [5.252, 9.107, 8.643], [2.923, 2.738, 15.999], [7.337, 3.072, 5.751], [9.196, 7.953, 7.297], [1.437, 8.235, 7.222], [0.723, 10.436, 10.463], [1.137, 8.761, 18.011], [-0.612, 3.621, 19.67], [1.185, 0.755, 22.991], [-0.568, 7.153, 23.415], [6.309, 6.189, 18.965], [1.188, 10.002, 21.407], [4.047, 5.773, 17.303], [4.686, 10.009, 21.403], [8.184, 0.756, 22.989], [4.685, 7.482, 21.604], [8.16, 10.262, 19.35], [4.685, 0.759, 22.988], [6.402, 9.404, 16.464], [-0.477, 7.804, 16.155], [4.685, 2.232, 21.598], [6.48, 2.144, 17.704], [6.436, 8.596, 21.887], [6.436, 4.713, 23.36], [4.685, 6.008, 22.992], [-0.563, 3.341, 21.889], [2.936, 4.712, 23.364], [6.449, 3.706, 19.724], [4.245, 4.422, 15.797], [-0.556, 2.198, 18.112], [4.44, 0.841, 17.622], [2.923, 6.098, 19.546], [8.431, 6.296, 17.597], [5.796, 10.151, 14.073], [-0.565, 4.711, 23.36], [8.186, 7.477, 21.594], [1.174, 3.629, 17.733], [6.438, 7.156, 23.414], [6.299, 4.255, 15.572], [6.436, 3.345, 21.886], [1.185, 7.474, 21.601], [-0.556, 6.185, 19.508], [2.934, 8.594, 21.891], [8.093, 4.959, 19.228], [6.436, 9.963, 23.362], [-0.566, 9.961, 23.358], [2.251, 5.058, 15.422], [1.185, 2.224, 21.6], [-0.525, 0.836, 19.634], [2.995, 0.846, 19.673], [2.933, 7.154, 23.419], [4.686, 4.928, 19.191], [8.186, 2.227, 21.6], [-0.346, 4.916, 15.761], [2.928, 3.58, 19.684], [1.176, 4.984, 19.298], [2.935, 3.345, 21.889], [2.905, 7.501, 18.027], [8.296, 5.993, 14.257], [1.241, 10.243, 19.372], [1.185, 6.005, 22.993], [4.685, 4.76, 21.405], [2.934, 1.904, 23.415], [2.936, 9.962, 23.364], [2.969, 2.208, 18.13], [6.434, 1.906, 23.413], [8.183, 10.005, 21.404], [-0.584, 8.828, 19.766], [4.691, 10.121, 19.281], [8.186, 4.754, 21.403], [-0.565, 1.902, 23.418], [6.356, 0.892, 19.343], [1.059, 6.72, 15.56], [2.953, 8.836, 19.73], [8.185, 6.007, 22.986], [6.493, 8.882, 19.697], [-0.564, 8.59, 21.886], [1.187, 4.753, 21.408], [8.323, 8.749, 17.942], [6.591, 7.848, 17.645], [-0.511, 7.632, 18.125], [1.2, 3.452, 13.726], [3.438, 10.329, 15.355], [0.896, 3.468, 15.706], [10.032, 2.53, 11.955], [1.29, 6.514, 13.576], [4.048, 4.814, 13.817], [2.299, 4.935, 13.172], [4.722, 8.431, 17.966], [2.533, 3.169, 11.692], [1.108, 6.311, 17.678], [8.322, 10.184, 14.664], [-0.358, 2.205, 16.05], [9.275, 8.413, 13.349], [4.775, 3.427, 17.726], [1.464, 0.854, 14.013], [1.255, 1.095, 17.834], [1.168, 1.6, 12.427], [8.285, 1.103, 17.823], [6.517, 6.744, 16.148], [8.081, 3.713, 17.586], [7.854, 5.315, 15.842], [2.595, 7.887, 16.003]]}, "run_times": ["melt and quench of 2 cells with the learned potential PET-MAD, 64 runs (169 atoms): 2,035 to 5,130 s each on 4 vCPUs (AMD EPYC, Intel Xeon).", "r²SCAN relaxation, 128 runs (169 atoms): 124 to 1,449 s each on 16 vCPUs (AMD EPYC, Intel Xeon).", "HSE06 single point, 4 runs (169 atoms): 440 to 736 s each on 16 vCPUs (AMD EPYC, Intel Xeon)."]}